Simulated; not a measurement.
{"property": "hyperfine couplings of a paramagnetic defect, as ESR and ENDOR would see them", "host": "rutile TiO₂", "formula": "TiO2", "defect": "Tc on a site of Ti", "symbol": "Tc_Ti", "charge": 2, "spin_S": "1/2", "method": "Every coupling is calculated by DFT, and not measured, in the plane-wave PAW program VASP 6.6.1 (a patched build), with the tensors as in Szász, Hornos, Marsman and Gali (Phys. Rev. B 88, 075202). Each is under its method's name: the screened hybrid HSE06; DD-PBE0, an unscreened hybrid with a share of 1/ε∞ = 0.143 of exact exchange (with ε∞ from r²SCAN in our DFT code); the meta-GGA r²SCAN; or the GGA PBEsol. With less exact exchange a trapped carrier tends to spread further. The cell has 144 sites, on r²SCAN's lattice from our DFT code, with the Γ point alone, a cutoff of 400 eV and the PAW files O, Tc_sv_GW and Ti_sv. The starting structure and the spin came from an earlier search over sites, shapes and spins, in r²SCAN and HSE06 in our DFT code. HSE06 relaxed it at that spin, aiming at forces under 0.05 eV/Å. Each method was then made self-consistent at that one structure and spin, from HSE06's orbitals. The contact term includes VASP's perturbative term for the core's polarisation at O, Tc and Ti, which VASP finds with a GGA's potential in every method. The calculation is scalar-relativistic, with no spin–orbit coupling, and so has no g shift and no orbital term. It has no vibrations either. Nuclear spins, moments and abundances are from EasySpin's table, after Stone (IAEA INDC(NDS)-0658 and 0650).", "lab_check": "For transition-metal guests' own nuclei, the method missed its check against 28 measured couplings: HSE06's median error in a coupling's size was 39%, with 8 within 30%. DD-PBE0's was 39%, r²SCAN's 51% and PBEsol's 48%. Even the 16 d³ and d⁵ ions of V to Fe, which have little orbital moment, were all too small in size in HSE06, by 30 to 57%. The 5 d⁷ and d⁸ ions of Co, Ni and Cu, whose orbital term is left out, were all too large, by 15 to 216%. For nuclei other than transition-metal guests' own, the method passed its check against 73 measured couplings of 45 centres: HSE06's median error in a coupling's size was 7%, with 65 within 30%. DD-PBE0's was 7%, r²SCAN's 10% and PBEsol's 19%. HSE06's median error in 16 measured quadrupole couplings' sizes was 8%, and 58 of 71 centres had the point group of their source's model. Signs weren't checked, and many of the measured values were read from abstracts or from others' tables. Another 8 measured centres have no finished calculation.", "known_error": "In tests in HSE06 on a few centres, the largest coupling of the atom with the most spin changed by up to 7% in a cell twice as large (5 centres, in SiC, AlN, Si₃N₄ and HfO₂), by up to 3% with a higher cutoff and finer grids (9 centres), and by under 1% when relaxed further (10). In the first two of those tests, weaker couplings changed by up to 11% and 6%. All of those were at the Γ point. For five more centres in smaller cells of InGaZnO₄, In₂O₃ and ZnO, three of them at a mean-value point, the higher cutoff and finer grids changed none by over 4%. In narrower gaps the spin reaches further, and the errors are larger: for Se⁺ in Si, in PBEsol, 512 sites on a mesh changed the nearest Si's coupling by about 20%, and a weaker one by over a factor of two. Each PAW file was tested on a few small radicals or free ions, against all-electron X2C in PySCF in the same functional, with the coupling's operator by our own code. Each isotope below has VASP's error in a for the worst test with s-like spin, and for the worst with pure p or d spin, whose a comes from polarisation alone, where there was such a test. Those errors are percentages of the all-electron HSE06 value, and a positive one lies on the side away from zero. With p or d spin, much of r²SCAN's and PBEsol's difference from HSE06 in a is this error in the core's treatment, so b and the atoms' spins compare the functionals more fairly. The field gradients weren't tested in that way. Quadrupole couplings of B, Zn, Ga, Ge and In may be somewhat off. Searching 47 defects again, with three times the random moves, found a state that was over 0.1 eV lower at 5 of their 154 stable charges (3%), all in oxides.", "definitions": "Couplings are for H = S·A·I, with the state's whole spin S, and include the sign of the isotope's magnetic moment. The isotropic part a is the contact term. The axial part b is half of the dipolar principal value of largest size, so an axial tensor has a + 2b along its axis and a − b across it. At g = 2, 28.0 MHz splits a line by 1 mT. Vzz is the electric field gradient's principal value of largest size, and η is |Vxx − Vyy|/|Vzz|. In the methods other than HSE06, b and Vzz are from the principal values whose axes lie nearest to HSE06's. An atom's spin is the net spin, in electrons, of all the space that is nearer to it than to any other atom, so a vacancy's is shared among its neighbours. The parts by angular momentum are those within its PAW sphere, which misses much of a diffuse orbital and can take in some of a neighbour's. Places are in Å from the defect's middle. They and the axes are in the Cartesian frame of the primitive cell below. A small v is a vacancy.", "notes": ["Spin lies in the d shell of Tc. Except in high-spin d⁵ and octahedral d³, the missing orbital term can change its couplings by up to a factor of three, or even their sign."], "structure_in_HSE06": {"in_words": "One Tc lies on a 6-fold site of Ti, with 6 O at 1.74 to 2.12 Å.", "atoms_as_element_x_y_z_spin": ["Tc 0.00 0.00 0.00 0.80", "O 1.23 1.23 0.00 -0.03", "O 0.75 -1.01 1.42 0.05", "O 0.75 -1.01 -1.42 0.05", "O -1.01 0.75 -1.42 0.05", "O -1.01 0.75 1.42 0.05", "O -1.50 -1.50 0.00 0.00"]}, "spin_on_all_atoms_by_element": {"HSE06": {"O": 0.15, "Tc": 0.8, "Ti": 0.05}, "DD-PBE0": {"O": 0.17, "Tc": 0.77, "Ti": 0.07}, "r²SCAN": {"O": 0.15, "Tc": 0.77, "Ti": 0.08}, "PBEsol": {"O": 0.21, "Tc": 0.69, "Ti": 0.1}}, "isotopes": {"⁹⁹Tc": {"I": "9/2", "γ/2π_MHz/T": 9.629, "Q_barn": -0.129, "natural_abundance_percent": 0.0, "tests_on_radicals": {"with pure d spin": {"all_electron_a_in_HSE06_MHz": -621, "VASP's_error_percent": {"HSE06": 1, "r²SCAN": 2, "PBEsol": 0}}}}, "¹⁷O": {"I": "5/2", "γ/2π_MHz/T": -5.774, "Q_barn": -0.0256, "natural_abundance_percent": 0.038, "tests_on_radicals": {"with s-like spin": {"all_electron_a_in_HSE06_MHz": -275, "VASP's_error_percent": {"HSE06": 3, "r²SCAN": 15, "PBEsol": 6}}, "with pure p spin": {"all_electron_a_in_HSE06_MHz": -58.8, "VASP's_error_percent": {"HSE06": 5, "r²SCAN": 69, "PBEsol": 19}}, "VASP's_error_in_b_in_HSE06_percent": 2}}, "⁴⁷Ti": {"I": "5/2", "γ/2π_MHz/T": -2.404, "Q_barn": 0.302, "natural_abundance_percent": 7.44, "tests_on_radicals": {"with pure d spin": {"all_electron_a_in_HSE06_MHz": 54.8, "VASP's_error_percent": {"HSE06": 21, "r²SCAN": -7}}, "with s-like spin": {"all_electron_a_in_HSE06_MHz": -40.1, "VASP's_error_percent": {"HSE06": -18, "r²SCAN": 28, "PBEsol": -20}}, "VASP's_error_in_b_in_HSE06_percent": 6}}}, "about_the_shells": "No symmetry was imposed on the runs. The approximate point group has those of the crystal's operations that keep the nearby atoms within 0.07 Å (0.2 Å in a flexible network, if its bonds match), and the main spins and their couplings within 15%, in HSE06 or on a mesh if one was run. Spins and tensors are averaged over it, since the supercell and its k-point often have less symmetry than the defect. Where they split like nuclei by more than that, the group found is too low. A shell is the nuclei of one element that lie about as far from the defect's middle and whose principal values match within about 5% of the largest, by symmetry or by chance. Its values are their mean, and its place, neighbours and axis are those of one of them. Only the defect's own atoms, those with the most spin and the most strongly coupled are given, and none that lies nearly as close to the defect's image in the next cell. The values are for one frozen structure, whose spin can be gathered on fewer atoms than ESR finds. A real centre that hops or tunnels between like distortions shows their average, and one on another of the host's sites may differ.", "approximate_point_group": "C2", "shells": [{"nucleus": "⁹⁹Tc", "count": 1, "role": "the defect's own and the one with the most spin in HSE06", "place_Å": "0.00 0.00 0.00", "neighbours": "6 O at 1.74 to 2.12 Å", "spin_on_each_atom": {"HSE06": 0.8, "DD-PBE0": 0.765, "r²SCAN": 0.774, "PBEsol": 0.69}, "spin_in_its_sphere_in_HSE06": {"s": 0.004, "p": 0.003, "d": 0.789, "f": 0.001}, "isotropic_a_MHz": {"HSE06": -326, "DD-PBE0": -304, "r²SCAN": -317, "PBEsol": -210}, "core's_part_of_a_in_HSE06_MHz": -86.7, "axial_b_MHz": {"HSE06": -141, "DD-PBE0": -136, "r²SCAN": -126, "PBEsol": -128}, "principal_values_in_HSE06_MHz": [-607, -198, -172], "axis_of_b_in_HSE06": "0.71 0.71 0.00", "quadrupole_coupling_eQVzz/h_MHz": {"HSE06": -63.5, "DD-PBE0": -60.7, "r²SCAN": -57.9, "PBEsol": -55.7}, "η_in_HSE06": 0.2}, {"nucleus": "¹⁷O", "count": 4, "place_Å": "0.75 -1.01 1.42", "from_the_nearest_atom_with_the_most_spin_Å": 1.89, "neighbours": "1 Tc at 1.89 Å and 2 Ti at 2.04 to 2.07 Å", "spin_on_each_atom": {"HSE06": 0.047, "DD-PBE0": 0.051, "r²SCAN": 0.049, "PBEsol": 0.058}, "spin_in_its_sphere_in_HSE06": {"p": 0.028}, "isotropic_a_MHz": {"HSE06": -0.06, "DD-PBE0": 0.34, "r²SCAN": -4.24, "PBEsol": 1.19}, "core's_part_of_a_in_HSE06_MHz": 5.04, "axial_b_MHz": {"HSE06": -11.1, "DD-PBE0": -10.9, "r²SCAN": -10.7, "PBEsol": -10.4}, "principal_values_in_HSE06_MHz": [-22.2, 14.4, 7.6], "axis_of_b_in_HSE06": "-0.52 0.56 0.65", "quadrupole_coupling_eQVzz/h_MHz": {"HSE06": -2.56, "DD-PBE0": -2.37, "r²SCAN": -2.31, "PBEsol": -2.04}, "η_in_HSE06": 0.31}, {"nucleus": "⁴⁷Ti", "count": 2, "place_Å": "-0.11 -0.10 3.04", "from_the_nearest_atom_with_the_most_spin_Å": 3.04, "neighbours": "6 O at 1.87 to 2.04 Å", "spin_on_each_atom": {"HSE06": 0.008, "DD-PBE0": 0.01, "r²SCAN": 0.011, "PBEsol": 0.013}, "spin_in_its_sphere_in_HSE06": {"s": 0.003, "p": 0.004, "d": 0.004}, "isotropic_a_MHz": {"HSE06": -11.0, "DD-PBE0": -11.3, "r²SCAN": -12.4, "PBEsol": -11.9}, "core's_part_of_a_in_HSE06_MHz": 0.24, "axial_b_MHz": {"HSE06": -1.1, "DD-PBE0": -1.14, "r²SCAN": -1.08, "PBEsol": -1.21}, "principal_values_in_HSE06_MHz": [-13.2, -10.4, -9.34], "axis_of_b_in_HSE06": "0.01 0.01 1.00", "quadrupole_coupling_eQVzz/h_MHz": {"HSE06": -16.8, "DD-PBE0": -16.1, "r²SCAN": -15.9, "PBEsol": -14.0}, "η_in_HSE06": 0.31}, {"nucleus": "¹⁷O", "count": 1, "place_Å": "1.23 1.23 0.00", "from_the_nearest_atom_with_the_most_spin_Å": 1.74, "neighbours": "1 Tc at 1.74 Å and 2 Ti at 2.20 Å", "spin_on_each_atom": {"HSE06": -0.032, "DD-PBE0": -0.026, "r²SCAN": -0.029, "PBEsol": -0.018}, "spin_in_its_sphere_in_HSE06": {"s": -0.001, "p": -0.036}, "isotropic_a_MHz": {"HSE06": 4.18, "DD-PBE0": 2.8, "r²SCAN": 4.05, "PBEsol": 1.95}, "core's_part_of_a_in_HSE06_MHz": -5.96, "axial_b_MHz": {"HSE06": 2.66, "DD-PBE0": 2.12, "r²SCAN": 2.12, "PBEsol": 1.52}, "principal_values_in_HSE06_MHz": [9.51, 3.02, 0.01], "axis_of_b_in_HSE06": "-0.71 0.71 0.00", "quadrupole_coupling_eQVzz/h_MHz": {"HSE06": -0.87, "DD-PBE0": -0.77, "r²SCAN": -0.7, "PBEsol": -0.56}, "η_in_HSE06": 0.36}, {"nucleus": "⁴⁷Ti", "count": 4, "place_Å": "-2.47 2.22 1.47", "from_the_nearest_atom_with_the_most_spin_Å": 3.63, "neighbours": "6 O at 1.93 to 2.07 Å", "spin_on_each_atom": {"HSE06": 0.007, "DD-PBE0": 0.008, "r²SCAN": 0.009, "PBEsol": 0.012}, "spin_in_its_sphere_in_HSE06": {"s": 0.001, "p": 0.001, "d": 0.006}, "isotropic_a_MHz": {"HSE06": -2.85, "DD-PBE0": -3.09, "r²SCAN": -3.57, "PBEsol": -3.6}, "core's_part_of_a_in_HSE06_MHz": 0.33, "axial_b_MHz": {"HSE06": -0.39, "DD-PBE0": -0.42, "r²SCAN": -0.43, "PBEsol": -0.47}, "principal_values_in_HSE06_MHz": [-3.63, -2.48, -2.45], "axis_of_b_in_HSE06": "0.70 -0.70 -0.18", "quadrupole_coupling_eQVzz/h_MHz": {"HSE06": -22.9, "DD-PBE0": -21.9, "r²SCAN": -21.8, "PBEsol": -19.9}, "η_in_HSE06": 0.81}, {"nucleus": "¹⁷O", "count": 4, "place_Å": "-3.82 3.59 1.47", "from_the_nearest_atom_with_the_most_spin_Å": 5.45, "neighbours": "3 Ti at 1.93 to 1.97 Å", "spin_on_each_atom": {"HSE06": 0.001, "DD-PBE0": 0.001, "r²SCAN": 0.001, "PBEsol": 0.001}, "isotropic_a_MHz": {"HSE06": -1.68, "DD-PBE0": -1.98, "r²SCAN": -2.0, "PBEsol": -2.53}, "core's_part_of_a_in_HSE06_MHz": -0.03, "axial_b_MHz": {"HSE06": -0.09, "DD-PBE0": -0.09, "r²SCAN": -0.08, "PBEsol": -0.08}, "principal_values_in_HSE06_MHz": [-1.86, -1.6, -1.57], "axis_of_b_in_HSE06": "-0.62 0.78 -0.06", "quadrupole_coupling_eQVzz/h_MHz": {"HSE06": 1.71, "DD-PBE0": 1.46, "r²SCAN": 1.36, "PBEsol": 1.03}, "η_in_HSE06": 0.8}, {"nucleus": "¹⁷O", "count": 4, "place_Å": "0.78 -1.00 -4.42", "from_the_nearest_atom_with_the_most_spin_Å": 4.6, "neighbours": "3 Ti at 1.87 to 2.00 Å", "spin_on_each_atom": {"HSE06": 0.002, "DD-PBE0": 0.002, "r²SCAN": 0.002, "PBEsol": 0.002}, "spin_in_its_sphere_in_HSE06": {"p": 0.001}, "isotropic_a_MHz": {"HSE06": -0.88, "DD-PBE0": -0.98, "r²SCAN": -1.02, "PBEsol": -1.14}, "core's_part_of_a_in_HSE06_MHz": 0.2, "axial_b_MHz": {"HSE06": -0.41, "DD-PBE0": -0.43, "r²SCAN": -0.42, "PBEsol": -0.47}, "principal_values_in_HSE06_MHz": [-1.7, -0.5, -0.44], "axis_of_b_in_HSE06": "-0.17 0.31 0.94", "quadrupole_coupling_eQVzz/h_MHz": {"HSE06": 1.7, "DD-PBE0": 1.46, "r²SCAN": 1.38, "PBEsol": 1.05}, "η_in_HSE06": 0.86}, {"nucleus": "¹⁷O", "count": 2, "place_Å": "-3.32 1.30 0.00", "from_the_nearest_atom_with_the_most_spin_Å": 3.57, "neighbours": "3 Ti at 1.90 to 2.04 Å", "spin_on_each_atom": {"HSE06": 0.002, "DD-PBE0": 0.002, "r²SCAN": 0.002, "PBEsol": 0.003}, "spin_in_its_sphere_in_HSE06": {"p": 0.002}, "isotropic_a_MHz": {"HSE06": -0.06, "DD-PBE0": -0.03, "r²SCAN": -0.07, "PBEsol": 0.03}, "core's_part_of_a_in_HSE06_MHz": 0.28, "axial_b_MHz": {"HSE06": -0.58, "DD-PBE0": -0.66, "r²SCAN": -0.64, "PBEsol": -0.8}, "principal_values_in_HSE06_MHz": [-1.22, 0.6, 0.46], "axis_of_b_in_HSE06": "0.73 -0.68 0.02", "quadrupole_coupling_eQVzz/h_MHz": {"HSE06": -1.61, "DD-PBE0": -1.47, "r²SCAN": -1.36, "PBEsol": -1.23}, "η_in_HSE06": 0.93}], "agreement_between_methods": {"about": "Each is against HSE06. The overlap is 1 − Σ|s − s′|/Σ(|s| + |s′|) over all atoms, and is 1 where their spins are the same. The counts and the mean are over the shells above that have a principal value of 5 MHz or more in HSE06, and the mean is of the changes' sizes, in the principal value whose axis lies nearest to that of HSE06's largest.", "DD-PBE0": {"overlap_of_the_atoms'_spins": 0.97, "shells_with_the_same_sign_of_a": "3 of 4", "same_strongest_shell": true, "mean_change_in_the_largest_principal_value_percent": 9}, "r²SCAN": {"overlap_of_the_atoms'_spins": 0.97, "shells_with_the_same_sign_of_a": "4 of 4", "same_strongest_shell": true, "mean_change_in_the_largest_principal_value_percent": 11}, "PBEsol": {"overlap_of_the_atoms'_spins": 0.9, "shells_with_the_same_sign_of_a": "3 of 4", "same_strongest_shell": true, "mean_change_in_the_largest_principal_value_percent": 23}}, "host_crystal": {"space_group": "P4_2/mnm", "primitive_cell_Å": ["0.0000 0.0000 2.9532", "4.5962 0.0000 0.0000", "0.0000 4.5962 0.0000"], "supercell_matrix": [[3, 0, 2], [-3, 2, 0], [-3, 0, 2]], "nearest_image_Å": 12.8}, "run_times": ["a rough start in PBEsol or PBEsol+U, an HSE06 relaxation, and the couplings in HSE06 and then in the three other methods, in VASP (144 atoms): 10,144 s on 16 vCPUs (AMD EPYC)."]}